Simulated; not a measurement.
{"formula": "Lu2O3", "space_group": "Ia-3", "property": "point defect", "of": {"defect": "interstitial H"}, "method": {"name": "r²SCAN supercell at one k-point, searched from several starting structures in PBEsol, corrected for its size, and set against HSE06's band edges, with the energies of the states that are stable or nearly so from a larger supercell of 160 atoms", "program": "VASP 6.6.1, with our DFT code for the band edges and the permittivity, and pydefect 0.10.1 for the correction", "known_error": "Hydrogen's levels were 0.07 eV from measured ones on average in eight semiconductors, though in wide gaps it came out deep where a shallow state is also seen; formation energies were 0.5 eV off for Schottky and Frenkel pairs, nearly all in halides, and a like calculation of neutral oxygen vacancies was 0.8 eV off; those tests had no larger supercell."}, "notes": ["Only its likeliest places were calculated, so a lower one may have been missed. Only the nearest neighbours are listed, so longer bonds may be left out. HSE06 often makes so wide a gap too narrow, by a few tenths of an eV or, in the widest, by over 2 eV, so levels may lie further from one edge or both than is given, and one just inside the true gap may be missed. The edges' error also passes into the formation energies of charged states, and of those with a shallow or localised carrier.", "The remaining notes are on the crystal's structure and ground state.", "The gap in r²SCAN is typically 20 to 30% too narrow, by our tests."], "caution": "The crystal's structure or ground state is in some doubt; see the notes after the results.", "structure": {"cell": {"a": 10.359}, "sites": [["Lu", "8a", 0, 0, 0], ["Lu", "24d", 0.2831, 0, 0.25], ["O", "48e", 0.0975, 0.1417, 0.6299]], "relaxed_in": "r²SCAN", "starting_structure": "a calculated one from the Materials Project"}, "values": {"host_band_gap_eV": 5.36, "stable_charges": [1, -1], "transition_levels": [{"charges": "+1/-1", "above_valence_band_eV": 3.24, "below_conduction_band_eV": 2.11}], "formation_energy_with_fermi_level_at_valence_band_top_eV": {"+1": -1.67, "-1": 4.82}, "formation_energy_with_fermi_level_in_mid_gap_eV": 1.01, "growth_for_these_energies": {"favours_the_defect": "most", "chemical_potentials_from_elements_at_0_K_eV": {"H": -0.71}, "in_equilibrium_with": ["H₂ gas at 1000 K and 1 bar"]}}, "ground_state": {"method": "r²SCAN", "program": "our DFT code", "energy_above_hull_meV_per_atom": 0, "magnetic_order": "none"}, "notes_on_the_results": {"notes": ["Charges from +1 to −1 were calculated, in a supercell of 80 atoms whose images lie 10.4 Å apart. There, at one mean-value k-point, away from Γ, VASP relaxed 16 defect structures with PBEsol, and then, with r²SCAN, the best at each charge that the defect held. A relaxation stops, often at its first step in the second functional, once it is predicted to gain under 4 meV more in the first or 8 meV in the second, and that gain is counted. One that runs out of steps may have up to 50 meV left. The size correction (after Kumagai and Oba) uses a static permittivity of 12.6.", "Aligned by the mean electrostatic potential, HSE06's valence-band top lies 0.98 eV below r²SCAN's, and its conduction-band bottom 0.27 eV above r²SCAN's, whose gap is 4.10 eV with the supercell's settings. Unless it is said below, a deep level stays put while those edges move, so its depth changes by that edge's shift.", "With r²SCAN, VASP also relaxed the states that are stable or nearly so in a larger supercell, of 160 atoms whose images lie 14.6 Å apart, and corrected them likewise. That changed their energies by +0.02 eV at +1, +0.01 eV at 0 and −0.02 eV at −1. The results include those changes, while the structures and any other state's energy are the first cell's. Counting from the valence-band top, the first cell alone gave (+1/−1) at 3.26 eV.", "The level (+1/−1) takes more than one electron at once (negative U), and there the charge 0 lies 1.30 eV higher.", "At a charge of +1, it has 1 O at 1.01 Å. At a charge of −1, it has 4 Lu at 2.25 Å and 6 O at 2.47 to 2.52 Å.", "With the Fermi level at the valence-band top, the formation energy is 2.87 eV at a charge of 0. By these runs that charge is never stable.", "H₂ is taken as no richer than at 1000 K and 1 bar, and all else is at 0 K. Steam and hydrogen's other gaseous compounds are counted only as solids at 0 K, so in a crystal that hydrogen reduces easily the true formation energy is higher. With the Fermi level less than 1.67 eV above the valence-band top, or less than 0.54 eV below the conduction-band bottom, its energy is below zero, so it would form until it had pushed the Fermi level back.", "The remaining notes are on the crystal's structure and ground state.", "Only estimates put some other structures of this formula higher, so one may still be lower. They rest partly on a stored DFT result in our DFT code's r²SCAN+rVV10, shifted by a fit to the scale of our DFT code's r²SCAN, and partly on a structure that a learned potential relaxed, and DFT didn't."]}, "run_times": {"this_property": ["Our DFT code, r²SCAN single point (40 atoms, 3×3×3 k-mesh): 17 s on 4 vCPUs (AMD EPYC).", "Our DFT code, HSE06 single point with band energies (40 atoms, 3×3×3 k-mesh, bands at 3 k-points): 3.6 min on 32 vCPUs (AMD EPYC).", "Our DFT code, r²SCAN single point with band energies (40 atoms, 32 k-points, bands at 4 k-points): 18 s on 4 vCPUs (AMD EPYC).", "Our DFT code, r²SCAN DFPT Γ-point phonons, permittivity and Born charges with their ground state (40 atoms, 3×3×3 k-mesh, further k-points of its own for the field's response): 3.4 min on 16 vCPUs (AMD EPYC).", "pydefect, finite-size charge corrections, 18 runs: 2 to 3 s each on 4 vCPUs, summing to 43 s.", "Its runs, timed or not, include those on the perfect crystal, and any on an element, but not those behind its hull of competing phases."]}}